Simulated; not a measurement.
{"formula": "Sc3Co2Sn4", "space_group": "C2/m", "property": "electric field gradients and quadrupole couplings", "method": {"name": "r²SCAN", "program": "dft", "known_error": "In our tests on 74 crystals, none a known magnet or with a U, 83 quadrupole couplings lay typically 10% from the measured ones, but small ones can be far off, and in four salts with nearly degenerate d orbitals Fe's Mössbauer splittings were mostly 1.6 to 3 times too large."}, "notes": ["The gradients are for atoms at rest. Vzz is the tensor's principal value of largest size. A coupling is the size of eQVzz/h, for the isotope's tabulated quadrupole moment Q (Stone, IAEA, INDC(NDS)-0833, 2021). A site's number counts its element's sites in the structure's order.", "Spin–orbit coupling is left out, which can move the gradients at and beside Sn. In our tests it moved some heavy elements' by next to nothing, and Bi's in Bi₂Se₃ by over half.", "The gradients are those of the magnetic state, whose order, uneven filling of the orbitals or slight distortion can give a site a gradient or an asymmetry that the structure's symmetry forbids. Where it makes a site's atoms differ, the largest is given. An NQR line leaves out the hyperfine field of that order, which would split it.", "The remaining notes are on the crystal's structure and ground state.", "r²SCAN puts the magnetic metals Cr, Fe and Co too low in energy beside many of their compounds, so one that has been made can seem unstable, most of all where that element is among its competing phases.", "r²SCAN can give a metal moments that are too large, or that the real one lacks, and can choose the wrong order."], "caution": "Some of these results are doubtful; see the notes after them.", "structure": {"cell": {"a": 10.803, "b": 4.341, "c": 8.307, "beta": 109.35}, "sites": [["Sc", "2a", 0, 0, 0], ["Sc", "4i", 0.3582, 0, 0.3234], ["Co", "4i", 0.3038, 0, 0.6197], ["Sn", "4i", 0.0769, 0, 0.382], ["Sn", "4i", 0.3028, 0, 0.9246]], "relaxed_in": "r²SCAN", "starting_structure": "a calculated one from the Alexandria database"}, "values": {"sites": {"Sc1": {"Vzz_1e21_V_per_m2": 0.25, "asymmetry": 0.76, "Vzz_axis": "at 66° to its shortest bond (to Sn)", "isotope": "45Sc", "quadrupole_coupling_size_MHz": 1.32, "highest_NQR_line_MHz": 0.265}, "Sc2": {"Vzz_1e21_V_per_m2": -0.75, "asymmetry": 0.68, "Vzz_axis": "towards a neighbouring Co", "isotope": "45Sc", "quadrupole_coupling_size_MHz": 3.99, "highest_NQR_line_MHz": 0.813}, "Co": {"Vzz_1e21_V_per_m2": -2.23, "asymmetry": 0.85, "isotope": "59Co", "quadrupole_coupling_size_MHz": 22.6, "highest_NQR_line_MHz": 4.47}, "Sn1": {"Vzz_1e21_V_per_m2": 13.9, "asymmetry": 0.65}, "Sn2": {"Vzz_1e21_V_per_m2": -16.0, "asymmetry": 0.48}}}, "ground_state": {"method": "r²SCAN", "program": "dft", "energy_above_hull_meV_per_atom": 58, "magnetic_order": "antiferromagnetic"}, "notes_on_the_results": {"notes": ["At Co, Sn1 and Sn2, a coarser mesh of k-points may change the gradient by up to a quarter, or by 0.04 × 10²¹ V/m² where it is small.", "Where the asymmetry is near 1, Vzz's sign and axis say little.", "The remaining notes are on the crystal's structure and ground state.", "In its magnetic order, a distortion shifts atoms by up to 0.01 Å, which is averaged out in the structure that is given."]}, "run_times": {"this_property": ["r²SCAN single point with electric field gradients, 2 runs (18 atoms, spin-polarised): 1.8 min (270 k-points) and 8.5 min (540 k-points) on 16 vCPUs (AMD EPYC)."]}}